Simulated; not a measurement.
{"title": "Nb dissolved in ScAl", "series": ["Guests in ScAl, on the Al site", "Guests in ScAl, on the Sc site", "Nb in intermetallic compounds, on a host atom's site"], "method": "Plane-wave PAW DFT in our DFT code, in a neutral periodic cell of the ideal crystal, of fixed size, at 0 K, with no zero-point energy or spin–orbit coupling. The learned potential PET-OMat-S 1.0 proposed starting structures, and gives none of the values. r²SCAN relaxed them with quicker settings: a 2×2×2 k-mesh, a smearing of 0.2 eV, coarser grids, larger cores for a host's late metals, and plane waves that fade out around 390 eV. r²SCAN's energies are single points at those structures, on a 5×5×5 mesh (interpolated from a coarser one) with that cutoff at 390 eV and a search for lower electronic and magnetic states, and are extrapolated from a smearing of 0.1 eV to none. PBEsol, RPBE and optB86b-vdW gave single points on the coarse mesh, with spin only where r²SCAN has moments and with those structures stretched to each one's own lattice, and take r²SCAN's correction for the mesh.", "definitions": "A solution energy is that of putting one guest atom in the crystal, and is positive where that costs energy. The guest comes from body-centred cubic Nb. A removed host atom goes to a reservoir at either of two limits. Each is where the host meets that pure element (hexagonal close-packed Sc; face-centred cubic Al) or, if that comes first, where the other element's vacancies cost nothing. Each method has its own limits, which are named as in r²SCAN. These are outer bounds, which ignore antisites, the host's other compounds and any that the guest would form. A relaxation volume is by how much the defect would swell a free crystal, from the cell's pressure. The strain energy is roughly what that swelling would take off the solution energy, and hasn't been taken off. A route's highest saddle includes the making of any vacancy, and so is its activation energy in equilibrium, along its easiest direction. Routes and sites that aren't listed aren't compared, and may be lower.", "known_errors": "These solution energies haven't been checked against measurements. In compounds, activation energies were on average 51% off the measured ones, and 9 of 10 were too high. That misses our mark for the values. In tests, a final mesh 1.6 times as dense moved 9 solution energies by 0.03 eV on average (0.9% of their size, and 0.06 eV at most). Cells of twice the size moved 15 solution energies by 0.05 eV on average (1.4% of their size, and 0.19 eV at most). VASP in our DFT code's place moved 9 solution energies by 0.01 eV on average (0.3% of their size, and 0.03 eV at most).", "doubts": ["Some of these results are doubtful; see the notes after them."], "host": {"name": "ScAl", "structure": "CsCl type", "space_group": "Pm-3m (221)", "r²SCAN lattice constants, Å": [3.371, 3.371, 3.371], "r²SCAN bulk modulus, GPa": 81, "supercell": "108 sites, at least 14.3 Å from their images", "formation energy, eV per atom": {"r²SCAN": -0.49, "PBEsol": -0.47, "RPBE": -0.43, "optB86b-vdW": -0.48}, "r²SCAN mean Bader charges, e": {"Sc": 1.28, "Al": -1.28}, "r²SCAN chemical potentials, in eV from the pure elements'": {"Sc-rich": {"Sc": 0.0, "Al": -0.98}, "Al-rich": {"Sc": -0.98, "Al": 0.0}}}, "sites": {"on the Sc site": {"solution energy, eV": {"against pure Sc": {"r²SCAN": 1.08, "PBEsol": 1.11, "RPBE": 1.03, "optB86b-vdW": 1.15}, "Sc-rich": {"r²SCAN": 1.08, "PBEsol": 1.11, "RPBE": 1.03, "optB86b-vdW": 1.15}, "Al-rich": {"r²SCAN": 0.1, "PBEsol": 0.18, "RPBE": 0.17, "optB86b-vdW": 0.2}}, "agreement": "r²SCAN, PBEsol, RPBE and optB86b-vdW put its value against pure Sc from 1.03 to 1.15 eV, a spread of 11% of r²SCAN's value.", "in r²SCAN": {"guest's nearest atoms' distances, Å": {"Al": [2.86, 2.86, 2.86, 2.86, 2.86, 2.86, 2.86, 2.86], "Sc": [3.34, 3.34, 3.34, 3.34, 3.34, 3.35]}, "guest's Bader charge, e": -0.24, "guest's Bader volume, Å³": 22.2, "guest's moment, μB": 0.0, "relaxation volume, Å³": -6.5, "those distances in the perfect crystal, Å": {"Al": [2.92, 2.92, 2.92, 2.92, 2.92, 2.92, 2.92, 2.92], "Sc": [3.37, 3.37, 3.37, 3.37, 3.37, 3.37]}, "guest's distance from the site, Å": 0.0, "largest move of a host atom, Å": 0.06, "strain energy of the fixed cell, eV": 0.01, "atoms around the guest (x y z from it, Å)": "Al 1.65 1.65 1.65; Al 1.65 -1.65 1.65; Al 1.65 1.65 -1.65; Al -1.65 1.65 -1.65; Al 1.65 -1.65 -1.65; Al -1.65 1.65 1.65; Al -1.65 -1.65 -1.65; Al -1.65 -1.65 1.65; Sc 0.00 -3.34 0.00; Sc -3.34 0.00 0.00; Sc 0.00 0.00 3.34; Sc 0.00 3.34 0.00; Sc 3.34 0.00 0.00; Sc 0.00 0.00 -3.35"}}, "on the Al site": {"solution energy, eV": {"against pure Al": {"r²SCAN": 0.26, "PBEsol": 0.41, "RPBE": 0.24, "optB86b-vdW": 0.35}, "Sc-rich": {"r²SCAN": -0.72, "PBEsol": -0.53, "RPBE": -0.63, "optB86b-vdW": -0.6}, "Al-rich": {"r²SCAN": 0.26, "PBEsol": 0.41, "RPBE": 0.24, "optB86b-vdW": 0.35}}, "agreement": "r²SCAN, PBEsol, RPBE and optB86b-vdW put its value against pure Al from 0.24 to 0.41 eV, a spread of 65% of r²SCAN's value.", "in r²SCAN": {"guest's nearest atoms' distances, Å": {"Sc": [2.93, 2.93, 2.93, 2.93, 2.93, 2.93, 2.93, 2.93], "Al": [3.25, 3.25, 3.25, 3.25, 3.25, 3.25]}, "guest's Bader charge, e": -0.99, "guest's Bader volume, Å³": 25.6, "guest's moment, μB": 0.0, "relaxation volume, Å³": 6.0, "those distances in the perfect crystal, Å": {"Sc": [2.92, 2.92, 2.92, 2.92, 2.92, 2.92, 2.92, 2.92], "Al": [3.37, 3.37, 3.37, 3.37, 3.37, 3.37]}, "guest's distance from the site, Å": 0.0, "largest move of a host atom, Å": 0.12, "strain energy of the fixed cell, eV": 0.0, "atoms around the guest (x y z from it, Å)": "Sc -1.69 1.69 1.69; Sc -1.69 -1.69 -1.69; Sc 1.69 -1.69 1.69; Sc -1.69 -1.69 1.69; Sc 1.69 -1.69 -1.69; Sc -1.69 1.69 -1.69; Sc 1.69 1.69 -1.69; Sc 1.69 1.69 1.69; Al 0.00 -3.25 0.00; Al 3.25 0.00 0.00; Al 0.00 0.00 3.25; Al 0.00 3.25 0.00; Al -3.25 0.00 0.00; Al 0.00 0.00 -3.25"}}}, "compared": {"Sc-rich": {"lowest of these sites": {"r²SCAN": "Al site", "PBEsol": "Al site", "RPBE": "Al site", "optB86b-vdW": "Al site"}, "each route's highest saddle over the guest on its lowest site, eV": {"by Sc vacancies": {"r²SCAN": 4.56, "PBEsol": 4.6, "RPBE": 4.0, "optB86b-vdW": 4.4}, "by Al vacancies": {"r²SCAN": 3.53, "PBEsol": 3.48, "RPBE": 3.08, "optB86b-vdW": 3.28}}, "lowest of these routes": {"r²SCAN": "by Al vacancies", "PBEsol": "by Al vacancies", "RPBE": "by Al vacancies", "optB86b-vdW": "by Al vacancies"}}, "Al-rich": {"lowest of these sites": {"r²SCAN": "Sc site", "PBEsol": "Sc site", "RPBE": "Sc site", "optB86b-vdW": "Sc site"}, "each route's highest saddle over the guest on its lowest site, eV": {"by Sc vacancies": {"r²SCAN": 1.77, "PBEsol": 2.03, "RPBE": 1.47, "optB86b-vdW": 1.7}, "by Al vacancies": {"r²SCAN": 4.68, "PBEsol": 4.64, "RPBE": 4.01, "optB86b-vdW": 4.39}}, "lowest of these routes": {"r²SCAN": "by Sc vacancies", "PBEsol": "by Sc vacancies", "RPBE": "by Sc vacancies", "optB86b-vdW": "by Sc vacancies"}}}, "notes_on_the_results": {"doubts": ["The route by Sc vacancies has doubts, which its own record lists.", "The route by Al vacancies has doubts, which its own record lists."]}, "run_times": ["r²SCAN relaxation of the perfect supercell, in our DFT code (108 atoms): 83 s on 16 vCPUs (AMD EPYC).", "r²SCAN single points at the full cutoff, on the fine mesh with a search for lower electronic states, and on the coarse mesh, in our DFT code, 3 runs (108 atoms): 26 to 33 s each on one H100.", "single points in PBEsol, RPBE, optB86b-vdW, in our DFT code, 3 runs (108 atoms): 11 to 13 s each on one H100.", "relaxations of a reference crystal or molecule in each functional, in our DFT code, 8 runs (1 to 2 atoms): 5 to 22 s each on 8 vCPUs (AMD EPYC, Intel Xeon).", "a search for single sites' forms with the learned potential PET-OMat-S 1.0, which only proposes structures, 2 runs (108 atoms): 35 s each on 4 vCPUs (AMD EPYC).", "r²SCAN relaxations of one site, in our DFT code, 2 runs (108 atoms): 198 to 232 s each on 8 vCPUs (AMD EPYC 9755)."]}